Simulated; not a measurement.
{"formula": "LaAl(BO3)2", "space_group": "R-3", "property": "Seebeck coefficient against doping and temperature", "of": {"carriers": "electrons"}, "method": {"name": "Boltzmann equation at a constant relaxation time, on HSE06's bands with spin–orbit coupling", "program": "The DFT code and BoltzTraP2 26.3.1", "known_error": "In our only tests with gaps over 1 eV in r²SCAN, on three oxides and TiCoSb, whose gaps reach 2.2 eV, it fell short of all 14 measured coefficients, typically by a third. Our tests had bands that were fitted to HSE06's levels at fewer k-points."}, "notes": ["Each mass is that of one parabolic band with as many electrons and the same conductivity or Seebeck coefficient.", "The values without an axis are for grains of all orientations side by side.", "While one sign of carrier conducts, the coefficient depends on how the relaxation time changes with energy, and not on its length. The second set of values has scattering in proportion to the density of states, which in doped crystals missed measurements by more, nearly always falling short, and sometimes had the wrong sign.", "Doping only moves the Fermi level in the static crystal's bands, which is crude at 10²¹ per cm³. Phonon drag and polarons are left out, and whether the crystal can be so doped or so heated isn't calculated.", "The remaining notes are on the crystal's structure and ground state.", "The gap in r²SCAN is typically 20 to 30% too narrow, by our tests."], "caution": "Some of these results are doubtful; see the notes after them.", "structure": {"cell": {"a": 4.804, "c": 15.83}, "sites": [["La", "3a", 0, 0, 0], ["Al", "3b", 0, 0, 0.5], ["B", "6c", 0, 0, 0.2341], ["O", "18f", 0.0205, 0.4199, 0.9046]], "relaxed_in": "r²SCAN", "starting_structure": "a calculated one from the Alexandria database"}, "values": {"net_doping_per_cm3": [1e+18, 1e+19, 1e+20, 1e+21], "seebeck_coefficient_microvolt_per_K": {"300 K": [-744, -546, -349, -161], "600 K": [-808, -610, -412, -214], "900 K": [-838, -639, -441, -242]}, "seebeck_coefficient_with_scattering_by_density_of_states_microvolt_per_K": {"300 K": [-676, -478, -286, -131], "600 K": [-782, -584, -387, -199], "900 K": [-825, -626, -428, -233]}, "seebeck_coefficient_by_axis_microvolt_per_K": {"a": {"300 K": [-756, -558, -361, -173], "600 K": [-821, -622, -424, -226], "900 K": [-848, -650, -451, -252]}, "c": {"300 K": [-736, -537, -341, -152], "600 K": [-798, -600, -402, -204], "900 K": [-828, -630, -431, -232]}}, "conductivity_over_relaxation_time_1e18_per_ohm_m_s": {"300 K": [0.011, 0.11, 1.1, 10], "600 K": [0.0094, 0.094, 0.93, 9.0], "900 K": [0.0082, 0.082, 0.82, 7.9]}, "conductivity_over_relaxation_time_by_axis_1e18_per_ohm_m_s": {"a": {"300 K": [0.0066, 0.066, 0.66, 6.7], "600 K": [0.0063, 0.063, 0.63, 6.2], "900 K": [0.0058, 0.058, 0.58, 5.7]}, "c": {"300 K": [0.019, 0.19, 1.9, 18], "600 K": [0.015, 0.15, 1.5, 15], "900 K": [0.013, 0.13, 1.3, 12]}}, "fermi_level_above_the_conduction_band_bottom_eV": {"300 K": [-0.15, -0.09, -0.03, 0.04], "600 K": [-0.37, -0.25, -0.13, 0.0], "900 K": [-0.6, -0.42, -0.24, -0.05]}, "conductivity_mass_in_electron_masses": {"300 K": [2.6, 2.6, 2.6, 2.7], "600 K": [3.0, 3.0, 3.0, 3.1], "900 K": [3.4, 3.4, 3.5, 3.6]}, "seebeck_mass_in_electron_masses": {"300 K": [7.0, 7.0, 7.0, 6.8], "600 K": [5.7, 5.7, 5.7, 5.4], "900 K": [4.8, 4.8, 4.8, 4.6]}, "highest_power_factor_over_relaxation_time_1e10_W_per_m_K2_s": {"300 K": 27, "600 K": 41, "900 K": 46}, "doping_at_that_power_factor_per_cm3": {"300 K": 9e+20, "600 K": 1e+21, "900 K": 1e+21}, "seebeck_coefficient_at_that_power_factor_microvolt_per_K": {"300 K": -167, "600 K": -214, "900 K": -242}, "gap_of_these_bands_eV": 7.06}, "ground_state": {"method": "r²SCAN", "program": "dft", "energy_above_hull_meV_per_atom": 10, "magnetic_order": "none"}, "notes_on_the_results": {"notes": ["HSE06's levels were calculated at every k-point. A rough fit to them, from r²SCAN's bands, served only to choose the first of those k-points.", "The bands have a gap of 7.06 eV, against a gap of 5.24 eV in r²SCAN with spin–orbit coupling. HSE06 places f bands only roughly, so these results would be unreliable if the narrow f bands of La lay near a band edge, which this calculation doesn't tell.", "Within 0.3 eV of their bottom, the conduction bands have minima at a point near k = (0, 0, 1) (2 valleys) and at the zone-boundary point k = (0, 0, 1.5) (one valley, 0.20 eV higher). Here k is in the reciprocal axes of the conventional cell. Valleys with a barrier of under 15 meV between them count as one. Where two bands cross, the interpolation can make the crossing look like a valley.", "The sums count the calculated bands' states within 1.2 eV of the band edges, with BoltzTraP2's limit on the Fermi function's argument (fd._FD_XMAX) set to 60. For the second set, our script finds the mean squared velocity at each energy in bins of 0.005 meV, on up to eight randomly shifted k-meshes.", "BoltzTraP2 interpolated the bands from 289 k-points that symmetry leaves distinct, and misses further points near the edges by about 1 meV. As a check, the sums were repeated with those further points in the interpolation, with other random shifts. That changes the given tables of Seebeck coefficients and conductivities by 1% or less, with a coefficient's size taken as at least 86 μV/K and at most 500.", "The highest power factor is sought among the dopings of 10¹⁷ to 10²¹ per cm³ that give the coefficient the carriers' own sign, and leave the Fermi level within 0.5 eV of the gap. At 600 and 900 K it is still rising at one of those limits."]}, "run_times": {"this_property": ["r²SCAN+SOC single point with band energies, 4 runs (10 atoms, 98 k-points): from 7 s (bands at 14 k-points) to 22 s (bands at 187 k-points) on 16 vCPUs (AMD EPYC), summing to 50 s.", "Gaussian-process model of a hybrid's correction to the bands, 5 runs: 3 to 5 s each on 4 vCPUs (AMD EPYC), summing to 18 s.", "HSE06+SOC single point with band energies, 4 runs (10 atoms, 4×4×4 k-mesh, light settings): from 53 s to 60 s (both of those: bands at 20 k-points) on 16 vCPUs (AMD EPYC), summing to 3.8 min.", "HSE06+SOC single point with band energies, 3 runs (10 atoms, 4×4×4 k-mesh, light settings): from 87 s (bands at 28 k-points) to 3.0 min (bands at 159 k-points) on 16 vCPUs (Intel Xeon), summing to 7.4 min.", "BoltzTraP2, band interpolation and Boltzmann transport, 2 runs (10 atoms, 15 bands): 30 s (289 irreducible k-points) and 41 s (325 irreducible k-points) on 4 vCPUs (AMD EPYC).", "BoltzTraP2, band interpolation and search for valleys (10 atoms, 15 bands, 289 irreducible k-points): 4 s on 4 vCPUs (AMD EPYC).", "Together these used 3.3 vCPU-hours."]}}